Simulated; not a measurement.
{"formula": "CrZnAl2", "space_group": "I4/mmm", "property": "magnetic ground state among collinear orders", "method": {"name": "r²SCAN", "program": "dft", "known_error": "On metals of V to Ni other than oxides and halides in our tests, it told rightly whether a magnet has a net moment or is an antiferromagnet in 82 of 96, made strong magnets' net moments 14% too large on average, and gave moments to 13 of 22 that have no magnetic order. Its competing phases and elements may have used any of our builds. Put on one zero, their energies agreed within 0.13 meV per atom in nine of ten, but about one magnetic run in fifty ended in another state."}, "notes": ["The moments are spins alone, and a site's is that within a sphere whose radius is about 0.4 of its atom's shortest bond.", "r²SCAN puts the magnetic metals Cr, Fe and Co too low in energy beside many of their compounds, so one that has been made can seem unstable, most of all where that element is among its competing phases.", "Plain r²SCAN's moments in the antiferromagnetic metals that we tested were about right where the measured ones are large, but 1 to 2 μB too high where those are about 2 μB or less. Plain r²SCAN also gives moments, small or large, to many metals that have no magnetic order."], "caution": "Some of these results are doubtful; see the notes after them.", "structure": {"cell": {"a": 3.817, "c": 8.021}, "sites": [["Cr", "2a", 0, 0, 0], ["Zn", "2b", 0, 0, 0.5], ["Al", "4d", 0, 0.5, 0.25]], "relaxed_in": "r²SCAN", "starting_structure": "a calculated one from the Alexandria database"}, "values": {"magnetic_order": "antiferromagnetic", "kind_of_order_is_decided_in_this_method": true, "net_moment_μB_per_formula_unit": 0.0, "site_moments_μB": {"Cr": [2.88, -2.88]}, "list_of_orders": [{"order": "the ground state's order (spins opposed in half of the Cr–Cr pairs at 3.87 Å and half at 4.80 Å)", "energy_meV_per_magnetic_atom": -120}, {"order": "spins opposed in none of the Cr–Cr pairs at 3.87 Å and all at 4.80 Å", "energy_meV_per_magnetic_atom": -88}, {"order": "spins opposed in 1/4 of the Cr–Cr pairs at 3.87 Å and 3/4 at 4.80 Å", "energy_meV_per_magnetic_atom": -75}, {"order": "spins opposed in half of the Cr–Cr pairs at 3.87 Å and 3/4 at 4.80 Å", "energy_meV_per_magnetic_atom": -52}, {"order": "spins opposed in all of the Cr–Cr pairs at 3.87 Å and half at 4.80 Å", "energy_meV_per_magnetic_atom": -16.1}, {"order": "parallel spins", "energy_meV_per_magnetic_atom": 0}]}, "ground_state": {"method": "r²SCAN", "program": "dft", "energy_above_hull_meV_per_atom": 64}, "notes_on_the_results": {"notes": ["By their coarse meshes of k-points, the list's energies can be several meV off.", "Spins are opposed in half of the Cr–Cr pairs at 3.82 Å and in half at 4.83 Å. The spins form alternating (101) layers, 3.4 Å apart.", "This is the lowest state found from six collinear starts. The list's distances and energies, per Cr, are from rougher runs with fewer k-points, on the structure relaxed from parallel spins. With the two compared states relaxed and with the full k-points, this state lies 151 meV per Cr below parallel spins.", "In its magnetic order, a distortion strains the crystal by up to 1.4% and shifts atoms by up to 0.03 Å, which is averaged out in the structure that is given."]}}